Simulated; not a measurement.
{"formula": "Sc6AsTe3Se2", "space_group": "C2/m", "property": "orbital make-up of the electronic states", "method": {"name": "r²SCAN, with Löwdin's projections of the states", "program": "our DFT code", "known_error": "In our tests on 61 crystals, our DFT code and VASP agreed within 0.05 eV on a centre and 1 point on a share nine times in ten, but another choice of orbitals often changes a share by 10 to 60% of itself, and typically moves a centre by 0.1 eV, or by 0.3 for an early metal's d and 0.7 for a metal's p."}, "notes": ["Our DFT code projects the states on free atoms' orbitals, made orthogonal by Löwdin's method, and our own script averages over energy, so counts and shares are approximate.", "A shell's centre is the mean energy of the middle 80% of its filled states, over all its element's atoms, and its marks are the means around their 10% and 90% points. Its count includes its share of the bonds, so a formally empty shell has one too.", "Energies are from the Fermi level, and states are counted down to −17 eV. A shell may have gaps between its marks, so its centre is a mean and needn't be a level. Weight in a distant band can pull a mark far out, and the centre too.", "Densities of states are of both spins, and are converged to about 5%, except beside narrow peaks and in dips. Those at the Fermi level are averaged over about 0.1 eV, so beside a steep edge they take in its tail.", "The rest of the states lies in shells that aren't named, such as most elements' outer s, or in no orbital, as between the atoms. Most metals' empty p shells aren't projected on, so their neighbours' counts and shares take in part of that weight.", "The d shell of Sc is wide enough to take in part of the neighbours' states, so its weight in the filled states and at the Fermi level can be too high.", "These states are calculated without spin–orbit coupling, which would split Se 4p and Te 5p."], "values": {"filled_shells": {"Sc 3d": {"electrons_per_atom": 1.9, "centre_eV": -2.88, "lower_mark_eV": null, "upper_mark_eV": -0.2}, "As 4s": {"electrons_per_atom": 1.5, "centre_eV": -11.87, "lower_mark_eV": -12.0, "upper_mark_eV": -11.3}, "As 4p": {"electrons_per_atom": 4.1, "centre_eV": -3.76, "lower_mark_eV": -5.5, "upper_mark_eV": -2.9}, "Te 5s": {"electrons_per_atom": 1.7, "centre_eV": -12.53, "lower_mark_eV": -13.0, "upper_mark_eV": -11.6}, "Te 5p": {"electrons_per_atom": 4.7, "centre_eV": -4.11, "lower_mark_eV": -5.8, "upper_mark_eV": -2.7}, "Se 4p": {"electrons_per_atom": 4.7, "centre_eV": -5.28, "lower_mark_eV": -6.3, "upper_mark_eV": -3.9}}, "states_at_the_fermi_level_per_eV_per_atom": 0.49, "mean_states_per_eV_per_atom_in_ranges_from_the_fermi_level": {"−1.5 to 0 eV": 0.28, "−0.3 to 0 eV": 0.5, "0 to 0.3 eV": 0.52, "0 to 1.5 eV": 1.23}, "shares_at_the_fermi_level_percent": {"Sc 3d": 89, "Te 5p": 3, "Se 4p": 1, "As 4p": 1, "the rest": 6}, "states_at_the_fermi_level_per_eV_per_atom_of_its_element": {"Sc 3d": 0.87, "As 4s": 0.004, "As 4p": 0.031, "Te 5s": 0.004, "Te 5p": 0.065, "Se 4p": 0.033}}, "structure": {"cell": {"a": 6.911, "b": 11.98, "c": 7.028, "beta": 109.08}, "sites": [["Sc", "4i", 0.2524, 0, 0.7864], ["Sc", "8j", 0.2323, 0.1619, 0.2121], ["As", "2a", 0, 0, 0], ["Te", "2d", 0, 0.5, 0.5], ["Te", "4h", 0, 0.169, 0.5], ["Se", "4g", 0, 0.3338, 0]], "relaxed_in": "r²SCAN", "starting_structure": "a calculated one from the Alexandria database"}, "ground_state": {"method": "r²SCAN", "program": "our DFT code", "energy_above_hull_meV_per_atom": 42, "magnetic_order": "none"}, "notes_on_the_results": {"notes": ["Part of Sc 3d lies far down, among the s bands, which pull its lower mark down to −7.8 eV, so that isn't given as a value.", "Within 1.5 eV of the Fermi level the density of states, per eV and atom and averaged over about 0.1 eV, is highest (2.70) at the upper end of that range. Within 1.5 eV of the Fermi level it is lowest (0.010) at the lower end of that range."]}, "run_times": {"this_property": ["Our DFT code, r²SCAN single point with density of states (12 atoms, 6×6×6 k-mesh, 1,440-point k-mesh for the density of states): 95 s on 16 vCPUs (Intel Xeon)."]}}